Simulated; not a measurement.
{"formula": "Ba3Co2RuO9", "space_group": "Cm", "property": "a calculation that gave no result", "of": {"calculation": "magnetocrystalline anisotropy", "settings": {"functional": "r2SCAN", "self-consistent": false}}, "method": {"name": "magnetocrystalline anisotropy, for the crystal as relaxed in r²SCAN+U (U = 2.3 eV on Co)", "program": "dft"}, "notes": ["The remaining notes are on the crystal's structure and ground state.", "r²SCAN+U can choose the wrong magnetic order, or give one to a crystal that really has none.", "With a U, an order of the d orbitals can distort a crystal far more than it really does."], "caution": "The crystal's structure or ground state is in some doubt; see the notes after the results.", "structure": {"cell": {"a": 9.864, "b": 5.681, "c": 7.787, "beta": 114.71}, "sites": [["Ba", "2a", 0, 0, 0], ["Ba", "2a", 0.2104, 0, 0.6295], ["Ba", "2a", 0.4349, 0, 0.2996], ["Co", "2a", 0.7212, 0, 0.1603], ["Co", "2a", 0.8366, 0, 0.5038], ["Ru", "2a", 0.5985, 0, 0.7969], ["O", "2a", 0.5134, 0, 0.9864], ["O", "2a", 0.7202, 0, 0.6573], ["O", "2a", 0.9253, 0, 0.3304], ["O", "4b", 0.2055, 0.2819, 0.3276], ["O", "4b", 0.2375, 0.279, 0.9891], ["O", "4b", 0.4702, 0.2518, 0.6581]], "relaxed_in": "r²SCAN+U (U = 2.3 eV on Co)", "starting_structure": "a guess, made by putting other elements into another crystal's structure, and relaxing or resizing it with learned potentials"}, "ground_state": {"method": "r²SCAN+U", "program": "dft", "energy_above_hull_meV_per_atom": 10, "magnetic_order": "antiferromagnetic"}, "notes_on_the_results": {"notes": ["The anisotropy is not settled, since the spins' response to spin–orbit coupling comes out unstable. An unstable response may be the method's fault, or the calculated collinear order may be no minimum.", "The remaining notes are on the crystal's structure and ground state.", "The crystal's structure is within 0.1 Å of space group R3m.", "The crystal's relaxation began in space group R3m with 15 atoms in the primitive cell, and didn't keep that symmetry.", "Against the structure on which the magnetic orders were first compared, the lowest one's relaxation shifts atoms by up to 0.06 Å.", "The crystal has moments on Ru, which has no U, and in our tests on such compounds the gap in r²SCAN+U was typically a third of HSE06's.", "The ground state leaves out spin–orbit coupling, which is strong on Ru, and can change or remove the moments, and with them the order and any gap."]}, "run_times": {"this_calculation": ["r²SCAN single point with force-theorem magnetic anisotropy, stopped by an error, 3 runs (30 atoms, 24 k-points, spin-polarised): 2.9 to 4.5 min each on 16 vCPUs (AMD EPYC), summing to 10 min."]}}